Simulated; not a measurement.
{"series": "one dangling bond's passivants (at H120, a dangling bond on Si, backed by three Si (a centre of the Pb family)) in a stack of HfO₂/SiO₂ on Si(110), by the passivant", "what_changes": "the passivant", "about": "These values are gathered from the members' own records, and the series may have further members that aren't given here. A pair of members is compared in the methods that have both. The methods disagree on it if two put it in opposite orders, each by more than any stated margin, and it's otherwise too close to tell if one is within that margin. Signs are counted likewise. A percentage is null where the mean size is within the margin. Agreement between methods doesn't show that they're right.", "quantities": [{"quantity": "the binding energy against the free atoms or radicals, in eV, with the Fermi level at mid-gap in Si", "methods_and_checks": ["Plane-wave PAW DFT, with waves that fade out about a cutoff of 510 eV and end at 561, the one k-point (¼, ¼, ¼) and 0.01 eV of Gaussian smearing. The meta-GGA r²SCAN and the screened hybrid HSE06 each relaxed all the atoms, at a fixed lattice. The learned potential PET-MAD proposed the forms. Each defect is in its lowest held charge, and a group such as OH is whole unless a note says otherwise. A layer's band edges are calculated apart, in the same functional on a k-mesh, and lined up by the potential at its inner atoms. They are the bulk material's, and lack a thin layer's confinement, though a monolayer's are those of the lone sheet. A crystal's have r²SCAN's shift from spin–orbit coupling, which nothing else has, and a glass's lie in the tails of its bands. Against 10 measured activation energies of H₂'s reaction with dangling bonds and of the H's loss, with zero-point terms, HSE06 was 0.35 eV off on average (16% of their size). That missed our marks, but beat predicting no change between like cases. The others' mean misses were: HISS 0.36 eV (17%), r²SCAN 0.39 eV (18%). At the Si and Ge of a channel, its barriers counted from H₂ in the gas were on average 0.33 eV too low (21%), and its energies to free an H atom 0.48 eV too high (18%). Some of the measured barriers count from H₂ dissolved in the oxide, which could move that first error by 0.1 eV (6%) either way. Those are all in Si, SiGe, SiC or SiO₂, and no other material's, passivant's or step's energy was checked. r²SCAN's anharmonic X–H stretches were on average 2.6% from 12 measured ones, some of them on free surfaces. That failed our check, as it did no better between like cases than predicting no change. Against 10 measured levels of dangling bonds at Si and SiC under SiO₂, HSE06 was 0.58 eV off on average (28% of the gap). That failed our check, as it did no better between like cases than predicting no change. On Si its +1/0 levels were on average 0.31 eV too low (28%), and its 0/−1 levels 0.13 eV too high (12%). On SiC those of a C adatom over a second-layer C, which may not be the measured centre, were 2.01 eV too high (62%). Against 46 measured levels of main-group defects in bulk crystals, placed in the middle of such stacks' channels, HSE06 gave a value for 43, and was 0.13 eV off on average (7% of the gap). That missed our marks, but beat predicting no change between like cases. Against 24 measured levels of transition metals placed likewise, HSE06 was 0.18 eV off on average (13% of the gap). That passed our check. Against 9 measured levels in insulators, which are less surely assigned, HSE06 gave a value for 7, and was 0.54 eV off on average (8% of the insulator's calculated gap), mostly too low. That missed our marks, but beat predicting no change between like cases. Against 36 measured valence offsets at insulators, HSE06 was 0.73 eV off on average (36% of their size), mostly too low. That missed our marks, but beat predicting no change between like cases. HSE06's isotropic hyperfine couplings were a median of 22% from 9 measured ones. That missed our marks, but beat predicting no change between like cases. For HfO₂/SiO₂ on Si(110), the HSE06 barrier for holes from Si into amorphous SiO₂, as a mean over its interfaces, is 0.91 eV (20%) under the median of 4 laboratories' measurements. For HfO₂/SiO₂ on Si(110), the HSE06 barrier for holes from amorphous HfO₂ into amorphous SiO₂, as a mean over its interfaces, is 0.26 eV (25%) under the median of 2 laboratories' measurements. For HfO₂/SiO₂ on Si(110), the HSE06 barrier for electrons from the valence edge of Si into amorphous SiO₂, as a mean over its interfaces, is 0.33 eV (8%) under the median of 2 laboratories' measurements."], "members": [{"member": "F", "note": "The stack was built round an H atom at this site, so a larger passivant may have less room than one that was there as the insulator grew.", "HSE06": 5.63, "HISS": 5.72, "r²SCAN": 5.74}, {"member": "H", "HSE06": 3.43, "HISS": 3.48, "r²SCAN": 3.43}], "agreement": {"margin": 0.05, "all methods": {"on_each_member's_sign": {"agree": 2, "disagree": 0}, "on_each_pair's_order": {"agree": 1, "disagree": 0}}, "HISS against HSE06": {"on_each_member's_sign": {"agree": 2, "disagree": 0}, "on_each_pair's_order": {"agree": 1, "disagree": 0}, "mean_difference": 0.07, "mean_absolute_difference_as_percent_of_the_mean_size": 1.5, "mean_absolute_difference_in_changes_between_members_as_percent_of_their_mean_size": 1.8}, "r²SCAN against HSE06": {"on_each_member's_sign": {"agree": 2, "disagree": 0}, "on_each_pair's_order": {"agree": 1, "disagree": 0}, "mean_difference": 0.055, "mean_absolute_difference_as_percent_of_the_mean_size": 1.2, "mean_absolute_difference_in_changes_between_members_as_percent_of_their_mean_size": 5.0}}}, {"quantity": "the energy that passivation takes up, in eV, with atoms exchanged with their elements and the Fermi level at mid-gap in Si", "methods_and_checks": ["Plane-wave PAW DFT, with waves that fade out about a cutoff of 510 eV and end at 561, the one k-point (¼, ¼, ¼) and 0.01 eV of Gaussian smearing. The meta-GGA r²SCAN and the screened hybrid HSE06 each relaxed all the atoms, at a fixed lattice. The learned potential PET-MAD proposed the forms. Each defect is in its lowest held charge, and a group such as OH is whole unless a note says otherwise. A layer's band edges are calculated apart, in the same functional on a k-mesh, and lined up by the potential at its inner atoms. They are the bulk material's, and lack a thin layer's confinement, though a monolayer's are those of the lone sheet. A crystal's have r²SCAN's shift from spin–orbit coupling, which nothing else has, and a glass's lie in the tails of its bands. Against 10 measured activation energies of H₂'s reaction with dangling bonds and of the H's loss, with zero-point terms, HSE06 was 0.35 eV off on average (16% of their size). That missed our marks, but beat predicting no change between like cases. The others' mean misses were: HISS 0.36 eV (17%), r²SCAN 0.39 eV (18%). At the Si and Ge of a channel, its barriers counted from H₂ in the gas were on average 0.33 eV too low (21%), and its energies to free an H atom 0.48 eV too high (18%). Some of the measured barriers count from H₂ dissolved in the oxide, which could move that first error by 0.1 eV (6%) either way. Those are all in Si, SiGe, SiC or SiO₂, and no other material's, passivant's or step's energy was checked. r²SCAN's anharmonic X–H stretches were on average 2.6% from 12 measured ones, some of them on free surfaces. That failed our check, as it did no better between like cases than predicting no change. Against 10 measured levels of dangling bonds at Si and SiC under SiO₂, HSE06 was 0.58 eV off on average (28% of the gap). That failed our check, as it did no better between like cases than predicting no change. On Si its +1/0 levels were on average 0.31 eV too low (28%), and its 0/−1 levels 0.13 eV too high (12%). On SiC those of a C adatom over a second-layer C, which may not be the measured centre, were 2.01 eV too high (62%). Against 46 measured levels of main-group defects in bulk crystals, placed in the middle of such stacks' channels, HSE06 gave a value for 43, and was 0.13 eV off on average (7% of the gap). That missed our marks, but beat predicting no change between like cases. Against 24 measured levels of transition metals placed likewise, HSE06 was 0.18 eV off on average (13% of the gap). That passed our check. Against 9 measured levels in insulators, which are less surely assigned, HSE06 gave a value for 7, and was 0.54 eV off on average (8% of the insulator's calculated gap), mostly too low. That missed our marks, but beat predicting no change between like cases. Against 36 measured valence offsets at insulators, HSE06 was 0.73 eV off on average (36% of their size), mostly too low. That missed our marks, but beat predicting no change between like cases. HSE06's isotropic hyperfine couplings were a median of 22% from 9 measured ones. That missed our marks, but beat predicting no change between like cases. For HfO₂/SiO₂ on Si(110), the HSE06 barrier for holes from Si into amorphous SiO₂, as a mean over its interfaces, is 0.91 eV (20%) under the median of 4 laboratories' measurements. For HfO₂/SiO₂ on Si(110), the HSE06 barrier for holes from amorphous HfO₂ into amorphous SiO₂, as a mean over its interfaces, is 0.26 eV (25%) under the median of 2 laboratories' measurements. For HfO₂/SiO₂ on Si(110), the HSE06 barrier for electrons from the valence edge of Si into amorphous SiO₂, as a mean over its interfaces, is 0.33 eV (8%) under the median of 2 laboratories' measurements."], "members": [{"member": "F", "note": "The stack was built round an H atom at this site, so a larger passivant may have less room than one that was there as the insulator grew.", "HSE06": -4.85, "HISS": -5.07, "r²SCAN": -4.88}, {"member": "H", "HSE06": -1.17, "HISS": -1.22, "r²SCAN": -1.1}], "agreement": {"margin": 0.05, "all methods": {"on_each_member's_sign": {"agree": 2, "disagree": 0}, "on_each_pair's_order": {"agree": 1, "disagree": 0}}, "HISS against HSE06": {"on_each_member's_sign": {"agree": 2, "disagree": 0}, "on_each_pair's_order": {"agree": 1, "disagree": 0}, "mean_difference": -0.135, "mean_absolute_difference_as_percent_of_the_mean_size": 4.5, "mean_absolute_difference_in_changes_between_members_as_percent_of_their_mean_size": 4.6}, "r²SCAN against HSE06": {"on_each_member's_sign": {"agree": 2, "disagree": 0}, "on_each_pair's_order": {"agree": 1, "disagree": 0}, "mean_difference": 0.02, "mean_absolute_difference_as_percent_of_the_mean_size": 1.7, "mean_absolute_difference_in_changes_between_members_as_percent_of_their_mean_size": 2.7}}}]}